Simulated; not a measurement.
{"formula": "BaHgSn", "space_group": "P6_3/mmc", "property": "surface energy and work function", "of": {"face": "(1 1 -2 4)", "termination": "BaHgSn, with BaHgSn at 1.73 Å beneath it as cut"}, "method": {"name": "r²SCAN on a slab", "program": "dft", "known_error": "In our r²SCAN tests, work functions were 0.2 eV too low on average and up to 0.7 (37 faces of 16 crystals), and five elements' mean surface energies within 21% of measurement; compounds' are untested."}, "notes": ["The surface stress is rough: in our test on one face of a metal, it went from 0.8 to 1.9 N/m with the mesh and the thickness.", "The cut breaks 10.1 Ba–Hg (3.74 Å), 10.1 Ba–Sn (3.74 Å) and 3.4 Hg–Sn (2.85 Å) bonds per nm², for the two new faces together.", "The slab is bare and stoichiometric. A learned potential (PET-OMat) chose its cut and starting positions, from which r²SCAN relaxed it, with its middle held. A reconstruction may have been missed, and no other thickness was tried.", "The values leave out spin–orbit coupling."], "caution": "Some of these results are doubtful; see the notes after them.", "values": {"surface_energy_J_per_m2": 0.6, "work_function_eV": 3.44, "tensile_surface_stress_averaged_over_directions_N_per_m": 0.4, "outer_atoms_move_out_from_slab_middle_A": {"Hg": -0.29, "Sn": 0.21, "Ba": -0.07}}, "structure": {"cell": {"a": 4.944, "c": 9.69}, "sites": [["Ba", "2a", 0, 0, 0], ["Hg", "2c", "1/3", "2/3", 0.25], ["Sn", "2d", "1/3", "2/3", 0.75]], "relaxed_in": "r²SCAN", "starting_structure": "a measured one from the Crystallography Open Database", "slab": {"atoms": 42, "thickness_A": 12.1, "surface_cell": {"a": 8.56, "b": 13.84, "gamma": 90.0}}}, "ground_state": {"method": "r²SCAN", "program": "dft", "energy_above_hull_meV_per_atom": 0, "magnetic_order": "none"}, "notes_on_the_results": {"notes": ["Relaxed in a learned potential, the crystal itself gains a little by distorting, which may have lowered this surface energy by up to 0.03 J/m²."]}, "run_times": {"this_property": ["The learned potential PET-OMat, first guess at the structure, which DFT may not use (6 atoms): 10 s on 4 vCPUs (Intel Xeon).", "The learned potential PET-OMat, screening and relaxations of candidate slabs, 4 runs (at most 112 atoms): from 36 s (1 face) to 3.8 min (13 faces) on 16 vCPUs, summing to 7.1 min.", "r²SCAN relaxation in a fixed cell, 4 runs (cell with vacuum): from 37 s (24 atoms, 40 k-points, 7 steps) to 3.1 min (48 atoms, 16 k-points, 8 steps) on 16 vCPUs (AMD EPYC), summing to 6.6 min.", "r²SCAN single point, 7 runs: from 20 s (12 atoms, 539 k-points) to 2.2 min (48 atoms, 30 k-points, cell with vacuum) on 16 vCPUs, summing to 7.4 min.", "r²SCAN single point (6 atoms, 935 k-points): 80 s on 4 vCPUs (AMD EPYC).", "Together these used 5.7 vCPU-hours.", "These runs were for 4 cuts of its faces together."]}}